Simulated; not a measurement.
{"formula": "Y", "space_group": "R-3m", "property": "altermagnetism and spin splitting", "method": {"name": "r²SCAN", "program": "dft", "known_error": "Its classing of a given order agreed with a second analysis for all 137 antiferromagnets in our tests, so it is as sure as the calculated order and structure."}, "notes": ["These values belong to the calculated collinear order, which may well not be the real one, and another order would have others.", "The remaining notes are on the crystal's structure and ground state.", "r²SCAN can give a metal moments that are too large, or that the real one lacks, and can choose the wrong order."], "values": {"is_altermagnet": false, "largest_spin_moment_within_a_sphere_μB": 0.33}, "structure": {"cell": {"a": 3.636, "c": 26.3}, "sites": [["Y", "3a", 0, 0, 0], ["Y", "6c", 0, 0, 0.2225]], "relaxed_in": "r²SCAN", "starting_structure": "a calculated one from the Alexandria database"}, "ground_state": {"method": "r²SCAN", "program": "dft", "energy_above_hull_meV_per_atom": 4, "magnetic_order": "antiferromagnetic"}, "notes_on_the_results": {"notes": ["In the calculated order, spins are opposed in all of the Y2–Y2 pairs at 3.61 Å and in none at 3.64 Å. An element's sites are numbered as they come in the structure. The real crystal's pattern can be another.", "It isn't an altermagnet, since an inversion takes one spin's atoms to the other's, which makes the two spins' bands the same at every k-point. None of the orders that were searched is one.", "The remaining notes are on the crystal's structure and ground state.", "r²SCAN puts another form of this element lower, and its energy above the hull is measured from that."]}}